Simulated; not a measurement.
{"formula": "(C6H10N2)Br2", "space_group": "P-1", "property": "spin–orbit splittings at the band edges", "method": {"name": "r²SCAN with spin–orbit coupling", "program": "dft", "known_error": "In our tests on 11 semiconductors with no atom heavier than tellurium, r²SCAN's split-off energies were typically 5% under the measured ones (in Carrier and Wei, arXiv:cond-mat/0403409), while its gaps are usually too narrow, and its spin splittings have had only one test against measurement (Sakano et al., arXiv:1205.3005)."}, "notes": ["The bands, and so the gap, were made self-consistent with spin–orbit coupling, with no atom moved.", "The crystal has an inversion, which with time reversal keeps every level twofold, so no band's spins are split.", "Coordinates of k are in the reciprocal axes of the conventional cell.", "The remaining notes are on the crystal's structure and ground state.", "In a crystal of molecules, the gap in r²SCAN+rVV10 was typically 35 to 45% narrower than by G₀W₀ in our tests."], "values": {"r²SCAN_gap_without_the_coupling_eV": 3.96, "r²SCAN_gap_with_the_coupling_eV": 3.91, "valence_top_at": "zone-boundary point k = (0, 0, 0.5)", "conduction_bottom_at": "zone-boundary point k = (0, 0.5, −0.5)", "valence_spin_splitting_meV": 0, "valence_spin_splitting_coefficient_α_eV_Å": 0, "conduction_spin_splitting_meV": 0, "conduction_spin_splitting_coefficient_α_eV_Å": 0}, "structure": {"cell": {"a": 4.445, "b": 6.086, "c": 8.5, "alpha": 103.7, "beta": 103.68, "gamma": 101.77}, "sites": [["C", "2i", 0.057, 0.2201, 0.1157], ["C", "2i", 0.177, 0.8447, 0.0403], ["C", "2i", 0.2296, 0.0639, 0.1535], ["H", "2i", 0.1042, 0.391, 0.2065], ["H", "2i", 0.3161, 0.7261, 0.0731], ["H", "2i", 0.3693, 0.1653, 0.4173], ["H", "2i", 0.3664, 0.7023, 0.6619], ["H", "2i", 0.4017, 0.9882, 0.6689], ["N", "2i", 0.4728, 0.136, 0.3182], ["Br", "2i", 0.1919, 0.3063, 0.6393]], "relaxed_in": "r²SCAN+rVV10", "starting_structure": "a measured one from the Crystallography Open Database"}, "ground_state": {"method": "r²SCAN+rVV10", "program": "dft", "energy_above_hull_meV_per_atom": 145, "magnetic_order": "none"}, "notes_on_the_results": {"notes": ["Without the coupling, neither edge is a threefold level that lies clear of the other bands, so no split-off energy is given.", "The remaining notes are on the crystal's structure and ground state.", "An estimate puts this formula's other structure higher. It rests on a stored DFT result in the DFT code's r²SCAN+D4, shifted by a fit to the scale of the DFT code's r²SCAN+rVV10. Only the shift depends on a structure that a learned potential relaxed."]}, "run_times": {"this_property": ["r²SCAN single point (20 atoms, 60 k-points): 8 s on 4 vCPUs (AMD EPYC).", "r²SCAN single point (20 atoms, 216 k-points): 9 s on 16 vCPUs (AMD EPYC).", "r²SCAN single point with band energies, 3 runs (20 atoms, 60 k-points): from 8 s (bands at 54 k-points) to 10 s (bands at 185 k-points) on 16 vCPUs (AMD EPYC), summing to 27 s.", "r²SCAN+SOC single point with band energies (20 atoms, 60 k-points, with a search for the band edges over many further k-points): 9 s on 16 vCPUs (AMD EPYC).", "Together these used 13 vCPU-minutes."]}}